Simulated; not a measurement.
{"formula": "La3Ag2Al4", "space_group": "C2/m", "property": "plasma frequency and Fermi velocity", "method": {"name": "r²SCAN", "program": "The DFT code and BoltzTraP2 26.3.1", "known_error": "In our tests on 28 metals, its plasma frequencies missed the measured ones by 13% in the median and were mostly too high, most of all in the magnets Fe and FeSn, at 1.7 and 2.6 times the measured."}, "notes": ["BoltzTraP2 interpolated the bands from 746 irreducible k-points. The sums over the Fermi surface are at 300 K, without spin–orbit coupling. The plasma frequency is Drude's, unscreened. All electrons are taken to have one mean free path λ, which isn't calculated. Correlations that make electrons heavier are left out."], "caution": "The crystal's structure or ground state is in some doubt; see the notes after the results.", "values": {"plasma_frequency_eV": 2.41, "rms_fermi_velocity_1e5_m_per_s": 3.03, "resistivity_times_mean_free_path_1e-16_ohm_m2": 27.4, "lowest_plasma_frequency_eV": 2.2, "highest_plasma_frequency_eV": 2.54, "resistivity_times_mean_free_path_along_best_axis_1e-16_ohm_m2": 24.1, "resistivity_times_mean_free_path_along_worst_axis_1e-16_ohm_m2": 32.9}, "structure": {"cell": {"a": 11.328, "b": 4.725, "c": 8.916, "beta": 112.72}, "sites": [["La", "2a", 0, 0, 0], ["La", "4i", 0.3229, 0, 0.3467], ["Ag", "4i", 0.4063, 0, 0.7353], ["Al", "4i", 0.0194, 0, 0.3604], ["Al", "4i", 0.2591, 0, 0.9241]], "relaxed_in": "r²SCAN", "starting_structure": "a calculated one from the Alexandria database"}, "ground_state": {"method": "r²SCAN", "program": "dft", "energy_above_hull_meV_per_atom": 29, "magnetic_order": "none"}, "notes_on_the_results": {"notes": ["The plasma frequency is 2.54 eV at 6° from c, 2.48 at 6° from the normal to the bc plane and 2.20 along b, with a root mean square of 2.41. On their own k-mesh, these sums have 0.59 states per eV and atom at the Fermi level.", "The resistivity times λ is 24.1 × 10⁻¹⁶ Ω m² at 2° from [101], 26.6 at 13° from [10−1] and 32.9 along b, with a harmonic mean of 27.4.", "The remaining notes are on the crystal's structure and ground state.", "The crystal's relaxation moved far from the starting structure."]}, "run_times": {"this_property": ["r²SCAN single point with band energies, 5 runs (9 atoms, 240 k-points): from 9 s (bands at 112 k-points) to 24 s (bands at 746 k-points) on 16 vCPUs (AMD EPYC), summing to 89 s.", "BoltzTraP2, band interpolation and Boltzmann transport, 3 runs (9 atoms, 5 bands): from 3 s (112 irreducible k-points) to 5 s (746 irreducible k-points) on 4 vCPUs (AMD EPYC), summing to 12 s.", "Together these used 25 vCPU-minutes."]}}